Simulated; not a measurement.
{"formula": "C8H13ClN2O4Pd", "space_group": "P2_1/m", "property": "refractive index and optical absorption", "method": {"name": "r²SCAN+rVV10 by independent particles, moved to HSE06's gap, without excitons, local fields, phonons or spin–orbit coupling", "program": "dft", "known_error": "In our tests on three crystals of molecules or rare-gas atoms the refractive index was 6 to 9% too high, partly because their relaxed cells are denser than the measured ones."}, "notes": ["If this gap lies between the filled and the empty d levels of Pd, excitations within that shell can absorb light far below it.", "The onsets rest on HSE06's gap, which is too narrow in such crystals, and leave out excitons, which lower a real edge and so take back much of that error, or reverse it. In our two tests, that gap lay 0.3 and 0.4 eV above the measured edge of absorption.", "Coordinates of k are in the reciprocal axes of the conventional cell.", "The remaining notes are on the crystal's structure and ground state.", "In a crystal of molecules, the gap in r²SCAN+rVV10 was typically 35 to 45% narrower than by G₀W₀ in our tests."], "values": {"refractive_index_at_long_wavelengths": 1.66, "electronic_permittivity": 2.74, "refractive_index_at_589_nm": 1.68, "refractive_index_at_589_nm_by_polarisation": {"at 46° from c": 1.57, "along b": 1.7, "at 39° from a": 1.76}, "birefringence_at_long_wavelengths": 0.176, "birefringence_at_589_nm": 0.192, "abbe_number": 40, "onset_of_direct_absorption_at_1_per_μm_eV": 5.42, "onset_above_band_gap_eV": 0.0, "onset_of_direct_absorption_at_10_per_μm_eV": 5.88, "direct_absorption_at_589_nm_per_μm": 0, "efficiency_of_an_ideal_solar_cell_0.5_μm_thick_by_direct_absorption_percent": 0.0}, "structure": {"cell": {"a": 7.194, "b": 10.388, "c": 8.102, "beta": 96.28}, "sites": [["N", "4f", 0.0824, 0.1088, 0.2176], ["H", "2e", 0.4138, 0.25, 0.4594], ["H", "4f", 0.077, 0.6322, 0.3936], ["H", "4f", 0.1948, 0.646, 0.0534], ["H", "4f", 0.2429, 0.5441, 0.5434], ["H", "4f", 0.3032, 0.5207, 0.949], ["H", "4f", 0.4067, 0.5762, 0.147], ["H", "4f", 0.5005, 0.6647, 0.7053], ["Pd", "2e", 0.9532, 0.25, 0.3397], ["C", "2e", 0.5206, 0.25, 0.3729], ["C", "2e", 0.7095, 0.25, 0.4699], ["C", "4f", 0.1676, 0.0356, 0.1506], ["C", "4f", 0.1858, 0.6356, 0.4977], ["C", "4f", 0.2752, 0.5572, 0.0702], ["O", "2e", 0.073, 0.25, 0.8441], ["O", "2e", 0.3858, 0.25, 0.9715], ["O", "4f", 0.3069, 0.1358, 0.7205], ["Cl", "2e", 0.2682, 0.25, 0.8146]], "relaxed_in": "r²SCAN+rVV10", "starting_structure": "a measured one from the Crystallography Open Database"}, "ground_state": {"method": "r²SCAN+rVV10", "program": "dft", "energy_above_hull_meV_per_atom": 542, "magnetic_order": "none"}, "notes_on_the_results": {"notes": ["Every transition is moved up by 1.26 eV, which makes the least direct gap 5.42 eV, as in HSE06. That is also its band gap.", "The transition across r²SCAN+rVV10's least direct gap, at the zone-boundary point k = (0.5, 0, −0.5), is weak: its Kane energy 2|p|²/m is 0.04 eV, as a mean over polarisations. That is summed over the 2 transitions within about 0.03 eV of the lowest. The first transition at that point whose mean Kane energy is 1 eV or more lies 1.32 eV higher.", "Some polarisation reaches 1 per μm at 5.42 eV, and at 5.80 eV all of them do, a spread of 0.38 eV. The first polarisation lies along b and the last along b, 0° apart.", "Up to 12 eV, the mean ε₂, smoothed by 0.1 eV, has peaks of 4.1 at 6.8 eV, 2.8 at 7.4 eV, 1.4 at 8.8 eV and 3.7 at 9.9 eV.", "The remaining notes are on the crystal's structure and ground state.", "Its volume ends 6% smaller than in the measured structure from which it began. The calculation leaves out thermal and zero-point expansion."]}, "run_times": {"this_property": ["HSE06 single point with band energies (58 atoms, 12 k-points, bands at 6 k-points): 27 s on 16 vCPUs (AMD EPYC).", "r²SCAN+rVV10 single point with independent-particle optics (58 atoms, 36 k-points, 18-point k-mesh for the optics, 258 bands, k·p interpolation between the k-points): 32 s on 16 vCPUs (Intel Xeon).", "r²SCAN+rVV10 single point with independent-particle optics (58 atoms, 36 k-points, 1 k-point for the optics, 99 empty bands): 41 s on 16 vCPUs (Intel Xeon).", "Together these used 27 vCPU-minutes."]}}